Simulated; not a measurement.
{"formula": "Pt3ScO6", "space_group": "Cmmm", "property": "magnetic ground state among collinear orders", "method": {"name": "r²SCAN", "program": "dft", "known_error": "On oxides and halides that come out as metals without a U in our tests, it told rightly whether a magnet has a net moment or is an antiferromagnet in 25 of 44, and gave moments to 32 of 38 that have no magnetic order. Its competing phases and elements may have used any of our builds. Put on one zero, their energies agreed within 0.13 meV per atom in nine of ten, but about one magnetic run in fifty ended in another state."}, "notes": ["The values leave out spin–orbit coupling."], "structure": {"cell": {"a": 6.91, "b": 9.861, "c": 3.42}, "sites": [["Pt", "2a", 0, 0, 0], ["Pt", "4f", 0.25, 0.25, 0.5], ["Sc", "2b", 0.5, 0, 0], ["O", "4j", 0, 0.3581, 0.5], ["O", "8p", 0.2198, 0.1285, 0]], "relaxed_in": "r²SCAN", "starting_structure": "a calculated one from the Alexandria database"}, "values": {"magnetic_order": "none", "kind_of_order_is_decided_in_this_method": true, "net_moment_μB_per_formula_unit": 0.0}, "ground_state": {"method": "r²SCAN", "program": "dft", "energy_above_hull_meV_per_atom": 108}, "notes_on_the_results": {"notes": ["No lower state came from starting with parallel or opposed spins. The first, coarse run had moments, which died in the relaxation."]}}